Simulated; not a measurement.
{"series": "H replaced by X (3.3 per nm², or 1/2 for each (1×1) cell of the unreconstructed face), on Si₀.₅Ge₀.₅(100)-(2×1), with one H on each dimer atom", "what_changes": "the halogen X", "about": "These values are gathered from the members' own records, and the series may have further members that aren't given here. A pair of members is compared in the methods that have both. The methods disagree on it if two put it in opposite orders, each by more than any stated margin, and it's otherwise too close to tell if one is within that margin. Signs are counted likewise. A percentage is null where the mean size is within the margin. Agreement between methods doesn't show that they're right.", "quantities": [{"quantity": "the mean energy of H(surface) + HX(g) → X(surface) + H₂(g), in eV", "methods_and_checks": ["r²SCAN+rVV10, on the lowest structures that a search on learned potentials and DFT's relaxations found. A mean or a change counts from the starting surface. RPBE, rev-vdW-DF2 and HSE06 are single points on the r²SCAN+rVV10 structures and lattice, and of those only rev-vdW-DF2 has dispersion. The cell keeps the untreated lattice, so a modified layer can be strained. Energies have no zero-point, thermal or spin–orbit terms, and none is a barrier. Against measurements, r²SCAN+rVV10 overbound atoms on metals by a mean 12% of their bonds (28% for halogens), where RPBE erred by 5%, and its shifts of levels were off by 38%. Both missed our marks. No binding energy was checked on a semiconductor."], "members": [{"member": "F", "note": "The added atoms lie on the surface, and break none of its back bonds.", "r²SCAN+rVV10": -1.03, "RPBE": -0.86, "rev-vdW-DF2": -0.99, "HSE06": -0.84}, {"member": "Cl", "note": "The added atoms lie on the surface, and break none of its back bonds.", "r²SCAN+rVV10": -0.85, "RPBE": -0.66, "rev-vdW-DF2": -0.85, "HSE06": -0.66}, {"member": "Br", "note": "The added atoms lie on the surface, and break none of its back bonds.", "r²SCAN+rVV10": -0.93, "RPBE": -0.7, "rev-vdW-DF2": -0.92, "HSE06": -0.71}, {"member": "I", "note": "The added atoms lie on the surface, and break none of its back bonds.", "r²SCAN+rVV10": -0.99, "RPBE": -0.73, "rev-vdW-DF2": -1.01, "HSE06": -0.75}], "agreement": {"margin": 0.03, "all methods": {"on_each_member's_sign": {"agree": 4, "disagree": 0}, "on_each_pair's_order": {"agree": 4, "disagree": 0, "too_close_to_tell": 2}}, "RPBE against r²SCAN+rVV10": {"on_each_member's_sign": {"agree": 4, "disagree": 0}, "on_each_pair's_order": {"agree": 5, "disagree": 0, "too_close_to_tell": 1}, "mean_difference": 0.213, "mean_absolute_difference_as_percent_of_the_mean_size": 22.4, "mean_absolute_difference_in_changes_between_members_as_percent_of_their_mean_size": 51.7}, "rev-vdW-DF2 against r²SCAN+rVV10": {"on_each_member's_sign": {"agree": 4, "disagree": 0}, "on_each_pair's_order": {"agree": 5, "disagree": 0, "too_close_to_tell": 1}, "mean_difference": 0.0075, "mean_absolute_difference_as_percent_of_the_mean_size": 1.8, "mean_absolute_difference_in_changes_between_members_as_percent_of_their_mean_size": 31.7}, "HSE06 against r²SCAN+rVV10": {"on_each_member's_sign": {"agree": 4, "disagree": 0}, "on_each_pair's_order": {"agree": 6, "disagree": 0}, "mean_difference": 0.21, "mean_absolute_difference_as_percent_of_the_mean_size": 22.1, "mean_absolute_difference_in_changes_between_members_as_percent_of_their_mean_size": 30.0}}}, {"quantity": "the rise of the vacuum level over the slab's inside, in eV", "methods_and_checks": ["r²SCAN+rVV10, on the lowest structures that a search on learned potentials and DFT's relaxations found. A mean or a change counts from the starting surface. RPBE, rev-vdW-DF2 and HSE06 are single points on the r²SCAN+rVV10 structures and lattice, and of those only rev-vdW-DF2 has dispersion. The cell keeps the untreated lattice, so a modified layer can be strained. Energies have no zero-point, thermal or spin–orbit terms, and none is a barrier. Against measurements, r²SCAN+rVV10 overbound atoms on metals by a mean 12% of their bonds (28% for halogens), where RPBE erred by 5%, and its shifts of levels were off by 38%. Both missed our marks. No binding energy was checked on a semiconductor."], "members": [{"member": "F", "r²SCAN+rVV10": 0.7, "RPBE": 0.66, "rev-vdW-DF2": 0.67, "HSE06": 0.76}, {"member": "Cl", "r²SCAN+rVV10": 0.65, "RPBE": 0.62, "rev-vdW-DF2": 0.62, "HSE06": 0.7}, {"member": "Br", "r²SCAN+rVV10": 0.59, "RPBE": 0.55, "rev-vdW-DF2": 0.55, "HSE06": 0.64}, {"member": "I", "r²SCAN+rVV10": 0.8, "RPBE": 0.75, "rev-vdW-DF2": 0.73, "HSE06": 0.84}], "agreement": {"margin": 0.03, "all methods": {"on_each_member's_sign": {"agree": 4, "disagree": 0}, "on_each_pair's_order": {"agree": 6, "disagree": 0}}, "RPBE against r²SCAN+rVV10": {"on_each_member's_sign": {"agree": 4, "disagree": 0}, "on_each_pair's_order": {"agree": 6, "disagree": 0}, "mean_difference": -0.04, "mean_absolute_difference_as_percent_of_the_mean_size": 5.8, "mean_absolute_difference_in_changes_between_members_as_percent_of_their_mean_size": 8.8}, "rev-vdW-DF2 against r²SCAN+rVV10": {"on_each_member's_sign": {"agree": 4, "disagree": 0}, "on_each_pair's_order": {"agree": 6, "disagree": 0}, "mean_difference": -0.0425, "mean_absolute_difference_as_percent_of_the_mean_size": 6.2, "mean_absolute_difference_in_changes_between_members_as_percent_of_their_mean_size": 19.1}, "HSE06 against r²SCAN+rVV10": {"on_each_member's_sign": {"agree": 4, "disagree": 0}, "on_each_pair's_order": {"agree": 6, "disagree": 0}, "mean_difference": 0.05, "mean_absolute_difference_as_percent_of_the_mean_size": 7.3, "mean_absolute_difference_in_changes_between_members_as_percent_of_their_mean_size": 8.8}}}, {"quantity": "the energy to take off SiX(g), in eV", "methods_and_checks": ["r²SCAN+rVV10. Each value is one local removal from the lowest structure that a search found, with ligands from within 5 Å. What stays behind was only relaxed, so a value is an upper bound, and can jump by several eV between members with the atom that was within reach and how well its hole heals. All the methods share those structures, so their agreement doesn't make such a jump a trend in etching. None has been checked against a measurement. RPBE, rev-vdW-DF2 and HSE06 are single points on the r²SCAN+rVV10 structures and lattice, and of those only rev-vdW-DF2 has dispersion. The cell keeps the untreated lattice, so a modified layer can be strained. Energies have no zero-point, thermal or spin–orbit terms, and none is a barrier."], "members": [{"member": "F", "note": "Bonds cut: 3 Ge–Si. It had 1 of its 1 ligand already.", "r²SCAN+rVV10": 5.71, "RPBE": 4.54, "rev-vdW-DF2": 5.04, "HSE06": 5.52}, {"member": "Cl", "note": "Bonds cut: 3 Ge–Si. It had 1 of its 1 ligand already.", "r²SCAN+rVV10": 5.77, "RPBE": 4.53, "rev-vdW-DF2": 5.14, "HSE06": 5.53}, {"member": "Br", "note": "Bonds cut: 3 Ge–Si. It had 1 of its 1 ligand already.", "r²SCAN+rVV10": 5.8, "RPBE": 4.49, "rev-vdW-DF2": 5.17, "HSE06": 5.52}], "agreement": {"margin": 0.03, "all methods": {"on_each_member's_sign": {"agree": 3, "disagree": 0}, "on_each_pair's_order": {"agree": 0, "disagree": 1, "too_close_to_tell": 2}}, "RPBE against r²SCAN+rVV10": {"on_each_member's_sign": {"agree": 3, "disagree": 0}, "on_each_pair's_order": {"agree": 0, "disagree": 1, "too_close_to_tell": 2}, "mean_difference": -1.24, "mean_absolute_difference_as_percent_of_the_mean_size": 21.5, "mean_absolute_difference_in_changes_between_members_as_percent_of_their_mean_size": 155.6}, "rev-vdW-DF2 against r²SCAN+rVV10": {"on_each_member's_sign": {"agree": 3, "disagree": 0}, "on_each_pair's_order": {"agree": 2, "disagree": 0, "too_close_to_tell": 1}, "mean_difference": -0.643, "mean_absolute_difference_as_percent_of_the_mean_size": 11.2, "mean_absolute_difference_in_changes_between_members_as_percent_of_their_mean_size": 44.4}, "HSE06 against r²SCAN+rVV10": {"on_each_member's_sign": {"agree": 3, "disagree": 0}, "on_each_pair's_order": {"agree": 0, "disagree": 0, "too_close_to_tell": 3}, "mean_difference": -0.237, "mean_absolute_difference_as_percent_of_the_mean_size": 4.1, "mean_absolute_difference_in_changes_between_members_as_percent_of_their_mean_size": 100.0}}}, {"quantity": "the energy to take off GeX₄(g), in eV", "methods_and_checks": ["r²SCAN+rVV10. Each value is one local removal from the lowest structure that a search found, with ligands from within 5 Å. What stays behind was only relaxed, so a value is an upper bound, and can jump by several eV between members with the atom that was within reach and how well its hole heals. All the methods share those structures, so their agreement doesn't make such a jump a trend in etching. None has been checked against a measurement. RPBE, rev-vdW-DF2 and HSE06 are single points on the r²SCAN+rVV10 structures and lattice, and of those only rev-vdW-DF2 has dispersion. The cell keeps the untreated lattice, so a modified layer can be strained. Energies have no zero-point, thermal or spin–orbit terms, and none is a barrier."], "members": [{"member": "F", "note": "Bonds cut: 2 Ge–Ge, 1 Ge–Si, 1 Ge–H and 4 Si–F. It had none of its 4 ligands, and took 4 from other atoms. With the rest in its lowest known form it would be 7.41 eV in r²SCAN+rVV10.", "r²SCAN+rVV10": 9.24, "RPBE": 8.04, "rev-vdW-DF2": 8.73, "HSE06": 9.02}, {"member": "Cl", "note": "Bonds cut: 2 Ge–Si, 1 Ge–Ge, 1 Ge–H and 4 Si–Cl. It had none of its 4 ligands, and took 4 from other atoms. With the rest in its lowest known form it would be 6.29 eV in r²SCAN+rVV10.", "r²SCAN+rVV10": 8.05, "RPBE": 6.62, "rev-vdW-DF2": 7.5, "HSE06": 7.61}, {"member": "Br", "note": "Bonds cut: 2 Ge–Si, 1 Ge–Ge, 1 Ge–H and 4 Si–Br. It had none of its 4 ligands, and took 4 from other atoms. With the rest in its lowest known form it would be 6.15 eV in r²SCAN+rVV10.", "r²SCAN+rVV10": 7.61, "RPBE": 5.96, "rev-vdW-DF2": 7.02, "HSE06": 7.16}], "agreement": {"margin": 0.03, "all methods": {"on_each_member's_sign": {"agree": 3, "disagree": 0}, "on_each_pair's_order": {"agree": 3, "disagree": 0}}, "RPBE against r²SCAN+rVV10": {"on_each_member's_sign": {"agree": 3, "disagree": 0}, "on_each_pair's_order": {"agree": 3, "disagree": 0}, "mean_difference": -1.43, "mean_absolute_difference_as_percent_of_the_mean_size": 17.2, "mean_absolute_difference_in_changes_between_members_as_percent_of_their_mean_size": 27.6}, "rev-vdW-DF2 against r²SCAN+rVV10": {"on_each_member's_sign": {"agree": 3, "disagree": 0}, "on_each_pair's_order": {"agree": 3, "disagree": 0}, "mean_difference": -0.55, "mean_absolute_difference_as_percent_of_the_mean_size": 6.6, "mean_absolute_difference_in_changes_between_members_as_percent_of_their_mean_size": 4.9}, "HSE06 against r²SCAN+rVV10": {"on_each_member's_sign": {"agree": 3, "disagree": 0}, "on_each_pair's_order": {"agree": 3, "disagree": 0}, "mean_difference": -0.37, "mean_absolute_difference_as_percent_of_the_mean_size": 4.5, "mean_absolute_difference_in_changes_between_members_as_percent_of_their_mean_size": 14.1}}}]}